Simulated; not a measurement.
{"formula": "AsSF", "space_group": "P2_1/m", "property": "dielectric response", "method": {"name": "r²SCAN perturbation theory for the field, and r²SCAN+rVV10 finite displacements for the vibrations, at 0 K", "program": "dft", "known_error": "In our tests against measurements, in r²SCAN, electronic permittivities of main-group and closed-shell compounds were typically 4% too high (65 crystals), and static ones under 20 were 4% off (85, mostly measured at room temperature)."}, "notes": ["The indices and the reflectance, at normal incidence, hold well below the gap and above the vibrations, and the polarisability is by Clausius and Mossotti's relation. A single permittivity is a mean over directions, and the single index and the reflectance follow from the mean electronic permittivity. The principal indices are listed lowest first, and the birefringence is their spread.", "Tensors have x along a and y in the plane of a and b, and a Born tensor is that of the atom at its site's listed position, with a row for each direction of the field.", "The listed frequencies are harmonic, at Γ and transverse, with each degenerate set given once. Stability away from Γ wasn't calculated.", "The remaining notes are on the crystal's structure and ground state.", "The gap in r²SCAN+rVV10 is typically 20 to 30% too narrow, by our tests."], "caution": "The crystal's structure or ground state is in some doubt; see the notes after the results.", "values": {"static_permittivity": 6.47, "electronic_permittivity": 4.5, "ionic_permittivity": 1.97, "refractive_index": 2.12, "principal_refractive_indices": [1.765, 1.996, 2.53], "birefringence": 0.765, "reflectance_below_the_gap": 0.129, "electronic_polarisability_Å3_per_formula_unit": 7.95, "static_permittivity_tensor": [[4.05, 0, -0.6], [0, 9.67, 0], [-0.6, 0, 5.68]], "electronic_permittivity_tensor": [[3.13, 0, -0.11], [0, 6.4, 0], [-0.11, 0, 3.97]], "born_charges_e": [{"site": "As", "mean": 2.3, "tensor": [[2.2, 0, -0.29], [0, 2.98, 0], [-0.71, 0, 1.71]]}, {"site": "S", "mean": -1.09, "tensor": [[-0.08, 0, 0.05], [0, -2.31, 0], [-0.09, 0, -0.89]]}, {"site": "F", "mean": -1.21, "tensor": [[-2.12, 0, 0.25], [0, -0.67, 0], [0.81, 0, -0.83]]}], "infrared_active_frequencies_cm-1": [79, 158, 229, 317, 444, 521], "permittivity_that_each_adds": [0.34, 0.36, 0.1, 0.73, 0.13, 0.31], "other_optical_frequencies_cm-1": [60, 62, 69, 108, 168, 245, 323, 457, 530], "highest_polar_longitudinal_frequency_cm-1": 596}, "structure": {"cell": {"a": 4.668, "b": 3.266, "c": 8.117, "beta": 92.7}, "sites": [["As", "2e", 0.2366, 0.25, 0.1702], ["S", "2e", 0.764, 0.25, 0.6393], ["F", "2e", 0.6166, 0.25, 0.1407]], "relaxed_in": "r²SCAN+rVV10", "starting_structure": "a calculated one from the Alexandria database"}, "ground_state": {"method": "r²SCAN+rVV10", "program": "dft", "energy_above_hull_meV_per_atom": 54, "magnetic_order": "none"}, "notes_on_the_results": {"notes": ["Of the 1.97 that the ions add to the mean permittivity, 0.73 comes from the vibration at 317 cm⁻¹ (kinetic energy 71% S and 29% As), 0.36 from that at 158 cm⁻¹ (85% F and 12% As) and 0.34 from that at 79 cm⁻¹ (48% S, 38% F and 13% As). The polar vibrations' mean frequency, weighted by what each adds and taken over inverse squares, is 157 cm⁻¹.", "The lowest optical vibration's kinetic energy is 50% As and 41% S, and the highest one's 80% F and 20% As.", "The structure's symmetry forbids piezoelectricity.", "The remaining notes are on the crystal's structure and ground state.", "The crystal's relaxation began in space group P-1 with 6 atoms in the primitive cell, and ended within 0.03 Å of the higher symmetry of space group P2_1/m.", "Started from a learned potential's guess instead, DFT relaxes the crystal into another form, with space group C2/m and 20.57 Å³ per atom, which is 5 meV per atom lower."]}, "run_times": {"this_property": ["r²SCAN+rVV10 finite-difference Γ-point phonons with their ground state (6 atoms, 120 k-points): 32 s on 16 vCPUs (AMD EPYC).", "r²SCAN DFPT permittivity and Born charges with their ground state (6 atoms, 120 k-points, further k-points of its own for the field's response): 18 s on 16 vCPUs (AMD EPYC).", "Together these used 13 vCPU-minutes."]}}